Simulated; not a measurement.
{"formula": "RbSrTaO4", "space_group": "P2_1/m", "property": "band gap", "method": {"name": "HSE06, without phonons or spin–orbit coupling, but for the values that name the coupling", "program": "dft"}, "notes": ["The change that spin–orbit coupling makes to the gap is from HSE06 made self-consistent with it.", "Coordinates of k are in the reciprocal axes of the conventional cell."], "values": {"band_gap_eV": 5.54, "gap_type": "indirect, but nearly direct", "valence_top_at": "zone-boundary point k = (0.5, 0, 0)", "conduction_bottom_at": "Γ", "least_direct_gap_eV": 5.55, "least_direct_gap_at": "Γ", "band_gap_with_spin_orbit_eV": 5.53, "least_direct_gap_with_spin_orbit_eV": 5.54}, "structure": {"cell": {"a": 6.407, "b": 6.32, "c": 7.631, "beta": 105.38}, "sites": [["Rb", "2e", 0.2007, 0.25, 0.4252], ["Sr", "2e", 0.3032, 0.25, 0.9465], ["Ta", "2e", 0.7718, 0.25, 0.8379], ["O", "2e", 0.9617, 0.25, 0.0646], ["O", "2e", 0.9517, 0.25, 0.6835], ["O", "4f", 0.4183, 0.5225, 0.1825]], "relaxed_in": "r²SCAN", "starting_structure": "a calculated one from the Alexandria database"}, "ground_state": {"method": "r²SCAN", "program": "dft", "energy_above_hull_meV_per_atom": 128, "band_gap_eV": 4.64, "band_gap_with_spin_orbit_eV": 4.63, "magnetic_order": "none"}, "notes_on_the_results": {"on_the_method": {"known_error": "In our tests on 35 oxides of early transition metals to which it gave over 4 eV, HSE06's gap was always wider than the measured one, mostly an edge of absorption, by 1.0 eV on average."}}, "run_times": {"this_property": ["HSE06 single point with band energies, 2 runs (14 atoms): 14 s (18 k-points, bands at 2 k-points) and 29 s (3×3×3 k-mesh, bands at 7 k-points) on 16 vCPUs (Intel Xeon).", "HSE06+SOC single point with band energies (14 atoms, 18 k-points, bands at 2 k-points): 1.9 min on 16 vCPUs (Intel Xeon).", "Together these used 41 vCPU-minutes."]}}